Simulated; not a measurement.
{"formula": "YMnNiC2", "space_group": "I-4m2", "property": "relaxed structure and formation energy", "method": {"name": "r²SCAN", "program": "dft", "known_error": "On alloys and other crystals with few anions or none in our tests, it missed measured formation enthalpies by 0.05 eV per atom and volumes by 1.5% on average. Its competing phases and elements may have used any of our builds. Put on one zero, their energies agreed within 0.13 meV per atom in nine of ten, but about one magnetic run in fifty ended in another state."}, "notes": ["The hull is built from a list of measured and predicted phases of these elements, in the same method. Most of those were relaxed by a learned potential and then loosely by DFT, which in a few left the potential's cell as it was.", "In our tests the cohesive energies of 22 transition metals missed by 0.4 eV per atom on average, and a compound carries its elements' errors in proportion.", "The states at the Fermi level are averaged over about 0.1 eV.", "Our list of phases has no other structure of this formula, so none was compared."], "values": {"formation_energy_eV_per_atom": -0.122, "energy_above_hull_meV_per_atom": 255, "cohesive_energy_eV_per_atom": 5.57, "band_gap_eV": 0.0, "states_at_fermi_level_per_eV_per_atom": 0.43, "unenhanced_sommerfeld_coefficient_mJ_per_K2_per_mol_of_atoms": 1.0, "density_g_per_cm3": 6.63, "volume_Å3_per_atom": 11.34, "magnetic_order": "none", "dimensions_of_bonding": 3, "is_polar": false, "nearest_neighbours_Å": {"Mn–C": 1.95, "Ni–C": 1.95, "Y–C": 2.82}, "neighbours": {"Y": "8 C at 2.82 Å, 4 Mn at 3.01 Å, 4 Ni at 3.01 Å and 4 Y at 3.37 Å [YC₈ cube; 2 more C at 3.47 Å]", "Mn": "4 C at 1.95 Å, 4 Ni at 2.39 Å and 4 Y at 3.01 Å [MnC₄ tetrahedron, angles 105 to 120°]", "Ni": "4 C at 1.95 Å, 4 Mn at 2.39 Å and 4 Y at 3.01 Å [NiC₄ tetrahedron, angles 105 to 120°]", "C": "2 Mn at 1.95 Å, 2 Ni at 1.95 Å and 4 Y at 2.82 Å"}, "shortest_distances_of_other_pairs_Å": {"Mn–Mn": 3.37, "Ni–Ni": 3.37}, "lowest_mixture_of_other_formulas": [{"formula": "YMnC2", "space_group": "Amm2", "share_of_atoms": 0.4, "formation_energy_eV_per_atom": -0.359, "structure_is_by_analogy": true}, {"formula": "YNiC2", "space_group": "Amm2", "share_of_atoms": 0.4, "formation_energy_eV_per_atom": -0.437, "structure_is_from": "the Materials Project"}, {"formula": "MnNi", "space_group": "Pm-3m", "share_of_atoms": 0.2, "formation_energy_eV_per_atom": -0.292, "structure_is_from": "the Materials Project"}], "energy_above_that_mixture_meV_per_atom": 255}, "structure": {"cell": {"a": 3.374, "c": 9.964}, "sites": [["Y", "2a", 0, 0, 0], ["Mn", "2c", 0, 0.5, 0.25], ["Ni", "2d", 0, 0.5, 0.75], ["C", "4e", 0, 0, 0.3486]], "relaxed_in": "r²SCAN", "before_relaxation": {"source": "a guess, made by putting other elements into a known structure and scaling its cell", "space_group": "I-4m2", "cell": {"a": 3.561, "c": 9.186}, "sites": [["Y", "2a", 0, 0, 0], ["Mn", "2c", 0, 0.5, 0.25], ["Ni", "2d", 0, 0.5, 0.75], ["C", "4e", 0, 0, 0.3687]]}}, "notes_on_the_results": {"notes": ["DFT reaches this structure both by itself and after a learned potential has taken the relaxation's first steps. No distortion of lower symmetry was looked for, except any that an order of spins or orbitals brings, so the crystal may be unstable against one.", "Through its 8 C, Y shares faces with 4 Y, edges with 4 Y, 4 Mn and 4 Ni, and corners with 8 Mn and 8 Ni. Through its 4 C, Mn shares edges with 4 Y and 4 Ni, and corners with 8 Y and 4 Mn (Mn–C–Mn 120°). Through its 4 C, Ni shares edges with 4 Y and 4 Mn, and corners with 8 Y and 4 Ni (Ni–C–Ni 120°).", "The formation energy is relative to hcp Y (ferromagnetic in r²SCAN, unlike the real metal; the moments lower that metal by about 40 meV per Y atom), antiferromagnetic δ-Mn (lower in r²SCAN than its usual form), ferromagnetic fcc Ni and graphite.", "No lower state came from starting with parallel or opposed spins. The first, coarse run had moments, which died in the relaxation."]}, "run_times": {"relaxation_and_ground_state": ["The learned potential PET-OMat, first guess at the structure, which DFT may not use (5 atoms): 16 s on 4 vCPUs (AMD EPYC).", "r²SCAN single point, 17 runs: from 5 s (5 atoms, 147 k-points, spin-polarised) to 36 s (10 atoms, 400 k-points, spin-polarised, light settings) on 4 vCPUs (AMD EPYC), summing to 4.5 min.", "r²SCAN single point, 4 runs (spin-polarised, light settings): from 12 s (10 atoms, 512 k-points) to 55 s (20 atoms, 256 k-points) on 16 vCPUs (AMD EPYC), summing to 99 s.", "r²SCAN relaxation, 8 runs (5 atoms): from 5 s (243 k-points, 2 steps) to 41 s (576 k-points, spin-polarised, 10 steps) on 4 vCPUs (AMD EPYC), summing to 3.0 min.", "r²SCAN relaxation, 7 runs (10 atoms): from 14 s (400 k-points, 4 steps) to 56 s (288 k-points, spin-polarised, 16 steps) on 16 vCPUs (AMD EPYC), summing to 4.6 min.", "r²SCAN single point, 2 runs (5 atoms, spin-polarised, light settings): 32 s (784 k-points) and 33 s (800 k-points) on 4 vCPUs (AMD EPYC).", "r²SCAN single point with band energies (5 atoms, 800 k-points, bands at 348 k-points): 15 s on 4 vCPUs (AMD EPYC).", "Together these used 2.3 vCPU-hours."]}}